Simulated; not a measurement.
{"formula": "K2MnCl2F2", "space_group": "I4/mmm", "property": "band gap and magnetic moments under pressure", "method": {"name": "r²SCAN+U (U = 1.7 eV on Mn), from cells of slightly less and more volume with the shape and atoms relaxed, at 0 K", "program": "dft", "known_error": "In our tests of r²SCAN on nine mostly stiff crystals without moments, the gap's dE/d ln V was on average 1.0 eV from the measured one and its dE/dP 7 meV per GPa, though a soft crystal's error per GPa can be many times that, and those tests say nothing of a magnet's slopes."}, "notes": ["The remaining notes are on the crystal's structure and ground state.", "In our tests on five chlorides and bromides, the gap in r²SCAN with a U was up to 1.5 eV too narrow. We have tested no fluoride, whose gap may be several eV too narrow.", "r²SCAN+U can choose the wrong magnetic order, or give one to a crystal that really has none."], "values": {"gap_slope_with_pressure_meV_per_GPa": 67.0, "gap_slope_with_log_volume_eV": -2.15, "least_direct_gap_slope_with_log_volume_eV": -2.42, "log_moment_slope_with_log_volume": 0.03, "hydrostatic_bulk_modulus_GPa": 32.1}, "structure": {"cell": {"a": 4.322, "c": 15.424}, "sites": [["K", "4e", 0, 0, 0.3717], ["Mn", "2a", 0, 0, 0], ["Cl", "4e", 0, 0, 0.163], ["F", "4c", 0, 0.5, 0]], "relaxed_in": "r²SCAN+U (U = 1.7 eV on Mn)", "starting_structure": "a calculated one from the Alexandria database"}, "ground_state": {"method": "r²SCAN+U", "program": "dft", "energy_above_hull_meV_per_atom": 0, "band_gap_eV": 4.79, "magnetic_order": "antiferromagnetic"}, "notes_on_the_results": {"notes": ["With 2% less and more volume (steps of 0.02 in ln V), and the shape and atoms relaxed, in the same magnetic order, the pressure changes by +0.69 and −0.60 GPa, which is a bulk modulus of 32.1 GPa. Each 1% of volume changes a by 0.23% and c by 0.54%.", "The r²SCAN+U gap changes by +43 meV when squeezed and by −43 meV when stretched, so dE/d ln V is −2.15 eV and dE/dP is 67.0 meV per GPa.", "The least direct gap changes by +49 meV when squeezed and by −48 meV when stretched, so its dE/d ln V is −2.42 eV and its dE/dP is 75.2 meV per GPa.", "The integral of the spin density's size, which is 0.70 μB per atom, changes by −0.07% when squeezed and by +0.07% when stretched, so d ln m/d ln V is 0.03."]}, "run_times": {"this_property": ["r²SCAN+U relaxation in a fixed cell, 6 runs (14 atoms, 144 k-points, spin-polarised): from 12 s (1 step) to 30 s (4 steps) on 16 vCPUs (Intel Xeon), summing to 2.1 min.", "r²SCAN+U single point with band energies, 3 runs (14 atoms, 144 k-points, bands at 30 k-points, spin-polarised): 13 to 15 s each on 16 vCPUs (Intel Xeon), summing to 42 s.", "Together these used 46 vCPU-minutes."]}}